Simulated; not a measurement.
{"formula": "CsFeS2", "space_group": "Immm", "property": "magnetocrystalline anisotropy and orbital moments", "method": {"name": "r²SCAN with spin–orbit coupling, in the projected form, by second variation", "program": "dft", "known_error": "On insulators with first-row d³ or high-spin d⁵ ions in our tests, it missed the measured anisotropy by up to 0.35 meV per magnetic atom. On eight of those in the DFT code, second variation missed by up to 0.13 meV, which was half of that crystal's measured value, and gave the wrong sign for one with a tiny anisotropy. r²SCAN has no unique form for spins that can tilt. On 60 random magnets with small cells, in the DFT code but with older PAW data and coarser k-meshes, the spin–orbit part in its multicollinear form, which we trust less, differed from the projected form's by a median of 21%, and had the other sign for 6. In the projected form, second variation came within 10% of self-consistent runs for 56 of the 58 of those that had both."}, "notes": ["These values belong to the calculated collinear order, which may well not be the real one, and another order would have others.", "The anisotropy is for 0 K, and includes the dipolar energy. We haven't tested the orbital moments against measurements.", "The remaining notes are on the crystal's structure and ground state.", "Without a U, the gap in r²SCAN+rVV10 of a compound with moments on an open d shell can be several times too narrow.", "r²SCAN+rVV10 can choose the wrong magnetic order, or give one to a crystal that really has none."], "caution": "Some of these results are doubtful; see the notes after them.", "values": {"anisotropy_constant_MJ_per_m3": 0.13, "anisotropy_energy_meV_per_magnetic_atom": 0.092, "easy_axis": "c", "hard_axis": "b", "direction_is_clear_of_the_known_error": false, "orbital_moments_μB": {"spins along c": {"Fe": 0.033}, "spins along a": {"Fe": 0.035}}}, "structure": {"cell": {"a": 5.436, "b": 7.103, "c": 11.737}, "sites": [["Cs", "4i", 0, 0, 0.3305], ["Fe", "4e", 0.2486, 0, 0], ["S", "4g", 0, 0.2485, 0], ["S", "4j", 0.5, 0, 0.1504]], "relaxed_in": "r²SCAN+rVV10", "starting_structure": "a measured one from the Crystallography Open Database"}, "ground_state": {"method": "r²SCAN+rVV10", "program": "dft", "energy_above_hull_meV_per_atom": 0, "magnetic_order": "antiferromagnetic"}, "notes_on_the_results": {"notes": ["In the calculated order, spins are opposed in all of the Fe–Fe pairs at 2.70 Å and in all at 2.73 Å. The real crystal's pattern can be another.", "Spin–orbit coupling is added to the collinear state by second variation. In r²SCAN the spin moments within atomic spheres are Fe ±3.25 μB. Without spin–orbit coupling, and on a rough k-mesh, the gap is about 1.4 eV.", "The easiest direction comes out as c. Spins along a cost 0.092 meV per magnetic atom more, and along b, the hardest, 0.098. The barrier between the first two is K = 0.130 MJ/m³. In our tests on insulators semilocal functionals have missed by as much as this K, so which direction is easiest is in some doubt.", "In meV per magnetic atom, the energy along a less that along c is made of +0.015 from spin–orbit coupling in second variation and +0.077 from the dipolar fields between the atoms (without a sample's shape). Half the change in each element's spin–orbit energy is Cs +0.009, Fe −0.011, S +0.019. That splits what two elements cause together equally between them, and would add up to the first part if second order were exact.", "Orbital moments are means over a site's atoms, projected on orthogonalised (Löwdin) atomic orbitals, in second variation, and positive where parallel to the atom's spin.", "The dipolar part is summed over the spin density of the run without spin–orbit coupling. It leaves out each atom's field on itself, taking an atom to be all the points that lie nearest to it.", "In its projected form, r²SCAN sees the spin density only along the direction that is being tested, so a tilt of the spins away from that direction has no exchange field.", "The finest k-mesh has 384 points, with a smearing of 0.05 eV. The directions are compared by their free energies at that smearing. The PAW data and the cutoff, of 561 eV, are the defaults of the DFT code."]}, "run_times": {"this_property": ["r²SCAN single point (8 atoms, 48 k-points, spin-polarised): 11 s on 4 vCPUs (Intel Xeon).", "NumPy and SciPy, dipolar sum over the spin density: 4 s on 4 vCPUs (Intel Xeon).", "r²SCAN single point with force-theorem magnetic anisotropy, continued from the converged state, 2 runs (8 atoms, 48 k-points, spin-polarised): 27 s and 74 s (384-point k-mesh for the non-self-consistent bands) on 4 vCPUs (Intel Xeon).", "Together these used 7.7 vCPU-minutes."]}}